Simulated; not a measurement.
{"formula": "IrPtB", "space_group": "P2_1/m", "property": "plasma frequency and Fermi velocity", "method": {"name": "r²SCAN", "program": "The DFT code and BoltzTraP2 26.3.1", "known_error": "In our tests on 28 metals, its plasma frequencies missed the measured ones by 13% in the median and were mostly too high, most of all in the magnets Fe and FeSn, at 1.7 and 2.6 times the measured."}, "notes": ["BoltzTraP2 interpolated the bands from 698 irreducible k-points. The sums over the Fermi surface are at 300 K, without spin–orbit coupling. The plasma frequency is Drude's, unscreened. All electrons are taken to have one mean free path λ, which isn't calculated. Correlations that make electrons heavier are left out."], "caution": "The crystal's structure or ground state is in some doubt; see the notes after the results.", "values": {"plasma_frequency_eV": 6.98, "rms_fermi_velocity_1e5_m_per_s": 8.23, "resistivity_times_mean_free_path_1e-16_ohm_m2": 8.78, "lowest_plasma_frequency_eV": 6.24, "highest_plasma_frequency_eV": 8.16, "resistivity_times_mean_free_path_along_best_axis_1e-16_ohm_m2": 6.44, "resistivity_times_mean_free_path_along_worst_axis_1e-16_ohm_m2": 11.3}, "structure": {"cell": {"a": 4.752, "b": 2.834, "c": 5.682, "beta": 90.1}, "sites": [["Ir", "2e", 0.243, 0.25, 0.4973], ["Pt", "2e", 0.2451, 0.25, 0.9999], ["B", "2e", 0.5902, 0.25, 0.2588]], "relaxed_in": "r²SCAN", "starting_structure": "a calculated one from the Alexandria database"}, "ground_state": {"method": "r²SCAN", "program": "dft", "energy_above_hull_meV_per_atom": 62, "magnetic_order": "none"}, "notes_on_the_results": {"notes": ["The plasma frequency is 8.16 eV along b, 6.36 at 16° from a and 6.24 at 16° from the normal to the ab plane, with a root mean square of 6.98. On their own k-mesh, these sums have 0.35 states per eV and atom at the Fermi level.", "The resistivity times λ is 6.44 × 10⁻¹⁶ Ω m² along b, 10.2 at 6° from c and 11.3 at 6° from the normal to the bc plane, with a harmonic mean of 8.78.", "The remaining notes are on the crystal's structure and ground state.", "The crystal lies 62 meV per atom above another structure of this formula, one from our own calculations in space group Fddd."]}, "run_times": {"this_property": ["r²SCAN single point with band energies, 2 runs (6 atoms, 540 k-points): 25 s (bands at 252 k-points) and 35 s (bands at 320 k-points) on 4 vCPUs (Intel Xeon).", "r²SCAN single point with band energies (6 atoms, 540 k-points, bands at 698 k-points): 8 s on 16 vCPUs (Intel Xeon).", "BoltzTraP2, band interpolation and Boltzmann transport, 2 runs (6 atoms, 6 bands): 10 s (252 irreducible k-points) and 12 s (698 irreducible k-points) on 4 vCPUs (AMD EPYC).", "Together these used 7.6 vCPU-minutes."]}}